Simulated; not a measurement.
{"formula": "AgCd2GaS4", "space_group": "I-42m", "property": "infrared spectrum", "method": {"name": "r²SCAN, from the harmonic vibrations at Γ and the Born charges", "program": "dft", "known_error": "In our tests of r²SCAN on 200 measured infrared and Raman lines of 41 crystals, half of the frequencies were within 1.6% and nine in ten within 7%, soft ones worst, but no intensity was compared with a measurement."}, "notes": ["By symmetry, the optical modes are 2A1 + 2B1, seen in Raman spectra alone; 4B2 + 6E, seen in both Raman and infrared spectra; and A2, seen in neither.", "Only a few kinds of bond are examined in naming a mode's motion, so it may also stretch others.", "The lines are at their harmonic, transverse frequencies. Stability away from Γ wasn't calculated. Intensities are areas, averaged over directions and for a mole of the formula as it's written. A relative one has the largest as 100, and is null where symmetry forbids the line. Brackets give the direction of the field that is absorbed. Only the main shares of the kinetic energy are given.", "The remaining notes are on the crystal's structure and ground state.", "r²SCAN puts Cu's and Ag's filled d levels too high, so such a compound's gap is typically 0.6 to 1.1 eV too narrow, and can close."], "values": {"infrared_active_lines": 10, "strongest_line_cm-1": 263, "its_intensity_km_per_mol": 900, "total_intensity_km_per_mol": 2228, "highest_polar_longitudinal_frequency_cm-1": 362, "lines": [{"frequency_cm-1": 42, "symmetry": "E (⊥ c)", "relative_intensity": 0, "raman_active": true, "kinetic_energy": "Ag 52%, Cd 35%"}, {"frequency_cm-1": 56, "symmetry": "B2 (∥ c)", "relative_intensity": 0, "raman_active": true, "kinetic_energy": "Ag 74%"}, {"frequency_cm-1": 62, "symmetry": "B1", "relative_intensity": null, "raman_active": true, "kinetic_energy": "Cd 92%"}, {"frequency_cm-1": 88, "symmetry": "E (⊥ c)", "relative_intensity": 0, "raman_active": true, "kinetic_energy": "Cd 70%, Ga 20%"}, {"frequency_cm-1": 137, "symmetry": "E (⊥ c)", "relative_intensity": 11, "raman_active": true, "kinetic_energy": "Cd 28%, Ga 28%, Ag 25%"}, {"frequency_cm-1": 169, "symmetry": "B2 (∥ c)", "relative_intensity": 2, "raman_active": true, "kinetic_energy": "Ga 46%, Cd 41%"}, {"frequency_cm-1": 210, "symmetry": "B2 (∥ c)", "relative_intensity": 42, "raman_active": true, "kinetic_energy": "S 82%"}, {"frequency_cm-1": 240, "symmetry": "E (⊥ c)", "relative_intensity": 13, "raman_active": true, "kinetic_energy": "S 77%"}, {"frequency_cm-1": 249, "symmetry": "A1", "relative_intensity": null, "raman_active": true, "kinetic_energy": "S 100%"}, {"frequency_cm-1": 263, "symmetry": "E (⊥ c)", "relative_intensity": 100, "raman_active": true, "kinetic_energy": "S 79%"}, {"frequency_cm-1": 274, "symmetry": "A2", "relative_intensity": null, "raman_active": false, "kinetic_energy": "S 100%"}, {"frequency_cm-1": 304, "symmetry": "B1", "relative_intensity": null, "raman_active": true, "kinetic_energy": "S 92%"}, {"frequency_cm-1": 332, "symmetry": "B2 (∥ c)", "relative_intensity": 38, "raman_active": true, "kinetic_energy": "S 78%, Ga 22%", "motion": "stretches Ga–S"}, {"frequency_cm-1": 338, "symmetry": "A1", "relative_intensity": null, "raman_active": true, "kinetic_energy": "S 100%", "motion": "stretches Ga–S"}, {"frequency_cm-1": 338, "symmetry": "E (⊥ c)", "relative_intensity": 40, "raman_active": true, "kinetic_energy": "S 78%, Ga 21%", "motion": "stretches Ga–S"}]}, "structure": {"cell": {"a": 5.829, "c": 11.036}, "sites": [["Ag", "2a", 0, 0, 0], ["Cd", "4d", 0, 0.5, 0.25], ["Ga", "2b", 0, 0, 0.5], ["S", "8i", 0.2292, 0.2292, 0.3834]], "relaxed_in": "r²SCAN", "starting_structure": "a calculated one from the Alexandria database"}, "ground_state": {"method": "r²SCAN", "program": "dft", "energy_above_hull_meV_per_atom": 1, "magnetic_order": "none"}, "notes_on_the_results": {"notes": ["The Born charges, as means over directions and each element's atoms, are 1.08 for Ag, 2.23 for Cd, 2.69 for Ga and −2.06 for S. A line's dipole needn't follow from the mean Born charges, since their principal values run from −2.65 to −1.49 for S."]}, "run_times": {"this_property": ["r²SCAN DFPT Γ-point phonons, permittivity and Born charges with their ground state (8 atoms, 147 k-points, further k-points of its own for the field's response): 43 s on 16 vCPUs (AMD EPYC)."]}}